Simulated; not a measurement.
{"formula": "BiMnO(PO4)", "space_group": "P2_1/c", "property": "infrared spectrum", "method": {"name": "r²SCAN+U (U = 1.7 eV on Mn), from the harmonic vibrations at Γ and the Born charges, with those charges from Berry phases, and with the electronic permittivity in HSE06", "program": "dft", "known_error": "In our tests of r²SCAN on 200 measured infrared and Raman lines of 41 crystals, half of the frequencies were within 1.6% and nine in ten within 7%, soft ones worst, but no intensity was compared with a measurement; none of those tests was on a magnet."}, "notes": ["By symmetry, the optical modes are 24Ag + 24Bg, seen in Raman spectra alone; and 23Au + 22Bu, seen in infrared spectra alone.", "Only a few kinds of bond are examined in naming a mode's motion, so it may also stretch others.", "The lines are at their harmonic, transverse frequencies. Stability away from Γ wasn't calculated. Intensities are areas, averaged over directions and for a mole of the formula as it's written. A relative one has the largest as 100, and is null where symmetry forbids the line. Brackets give the direction of the field that is absorbed. Only the main shares of the kinetic energy are given.", "The values leave out spin–orbit coupling.", "The remaining notes are on the crystal's structure and ground state.", "In our tests on oxides of divalent Mn or Ni, the gap in r²SCAN with a U was mostly too narrow, by up to 1.8 eV.", "With spin–orbit coupling a gap in r²SCAN+U is usually too narrow, so it needn't be nearer the real one than the gap without.", "r²SCAN+U can choose the wrong magnetic order, or give one to a crystal that really has none."], "caution": "Some of these results are doubtful; see the notes after them.", "structure": {"cell": {"a": 5.37, "b": 11.371, "c": 7.634, "beta": 112.29}, "sites": [["Bi", "4e", 0.0643, 0.0969, 0.1861], ["Mn", "4e", 0.4432, 0.0896, 0.8119], ["P", "4e", 0.1867, 0.6501, 0.9795], ["O", "4e", 0.1198, 0.172, 0.5991], ["O", "4e", 0.2347, 0.0232, 0.9852], ["O", "4e", 0.27, 0.5783, 0.838], ["O", "4e", 0.2709, 0.5823, 0.1677], ["O", "4e", 0.3179, 0.727, 0.5078]], "relaxed_in": "r²SCAN+U (U = 1.7 eV on Mn)", "starting_structure": "a measured one from the Crystallography Open Database"}, "values": {"infrared_active_lines": 45, "strongest_line_cm-1": 1009, "its_intensity_km_per_mol": 839, "total_intensity_km_per_mol": 6475, "highest_polar_longitudinal_frequency_cm-1": 1112, "lines": [{"frequency_cm-1": 44, "symmetry": "Au (∥ b)", "relative_intensity": 0, "raman_active": false, "kinetic_energy": "Bi 67%, Mn 16%"}, {"frequency_cm-1": 58, "symmetry": "Au (∥ b)", "relative_intensity": 1, "raman_active": false, "kinetic_energy": "Bi 67%, O 20%"}, {"frequency_cm-1": 71, "symmetry": "Bg", "relative_intensity": null, "raman_active": true, "kinetic_energy": "Bi 75%, Mn 16%"}, {"frequency_cm-1": 71, "symmetry": "Ag", "relative_intensity": null, "raman_active": true, "kinetic_energy": "Bi 90%"}, {"frequency_cm-1": 80, "symmetry": "Bg", "relative_intensity": null, "raman_active": true, "kinetic_energy": "O 71%, Bi 21%", "motion": "turns PO₄ groups"}, {"frequency_cm-1": 85, "symmetry": "Bg", "relative_intensity": null, "raman_active": true, "kinetic_energy": "Bi 69%, O 29%"}, {"frequency_cm-1": 87, "symmetry": "Ag", "relative_intensity": null, "raman_active": true, "kinetic_energy": "Bi 97%"}, {"frequency_cm-1": 95, "symmetry": "Bu (⊥ b)", "relative_intensity": 0, "raman_active": false, "kinetic_energy": "Bi 85%"}, {"frequency_cm-1": 97, "symmetry": "Au (∥ b)", "relative_intensity": 0, "raman_active": false, "kinetic_energy": "O 53%, Bi 25%"}, {"frequency_cm-1": 113, "symmetry": "Ag", "relative_intensity": null, "raman_active": true, "kinetic_energy": "O 55%, Mn 22%"}, {"frequency_cm-1": 116, "symmetry": "Bu (⊥ b)", "relative_intensity": 5, "raman_active": false, "kinetic_energy": "Bi 41%, Mn 35%, O 17%"}, {"frequency_cm-1": 116, "symmetry": "Ag", "relative_intensity": null, "raman_active": true, "kinetic_energy": "O 40%, Bi 33%, Mn 19%"}, {"frequency_cm-1": 117, "symmetry": "Au (∥ b)", "relative_intensity": 13, "raman_active": false, "kinetic_energy": "O 34%, Mn 28%, Bi 27%"}, {"frequency_cm-1": 120, "symmetry": "Au (∥ b)", "relative_intensity": 9, "raman_active": false, "kinetic_energy": "O 71%, Bi 18%"}, {"frequency_cm-1": 121, "symmetry": "Bg", "relative_intensity": null, "raman_active": true, "kinetic_energy": "O 67%, P 19%", "motion": "shifts PO₄ groups"}, {"frequency_cm-1": 129, "symmetry": "Bu (⊥ b)", "relative_intensity": 21, "raman_active": false, "kinetic_energy": "O 42%, Bi 28%, Mn 16%"}, {"frequency_cm-1": 133, "symmetry": "Ag", "relative_intensity": null, "raman_active": true, "kinetic_energy": "O 44%, Mn 36%, P 17%"}, {"frequency_cm-1": 136, "symmetry": "Bg", "relative_intensity": null, "raman_active": true, "kinetic_energy": "Bi 55%, Mn 23%, O 18%"}, {"frequency_cm-1": 137, "symmetry": "Ag", "relative_intensity": null, "raman_active": true, "kinetic_energy": "O 60%, Bi 18%, P 17%", "motion": "shifts PO₄ groups"}, {"frequency_cm-1": 149, "symmetry": "Bu (⊥ b)", "relative_intensity": 6, "raman_active": false, "kinetic_energy": "O 66%"}, {"frequency_cm-1": 160, "symmetry": "Au (∥ b)", "relative_intensity": 0, "raman_active": false, "kinetic_energy": "O 54%, Bi 22%, Mn 20%"}, {"frequency_cm-1": 165, "symmetry": "Ag", "relative_intensity": null, "raman_active": true, "kinetic_energy": "O 63%, Mn 28%"}, {"frequency_cm-1": 167, "symmetry": "Bg", "relative_intensity": null, "raman_active": true, "kinetic_energy": "Mn 62%, Bi 21%, O 15%"}, {"frequency_cm-1": 169, "symmetry": "Bu (⊥ b)", "relative_intensity": 8, "raman_active": false, "kinetic_energy": "Mn 47%, O 46%"}, {"frequency_cm-1": 169, "symmetry": "Au (∥ b)", "relative_intensity": 9, "raman_active": false, "kinetic_energy": "O 59%, Mn 31%"}, {"frequency_cm-1": 181, "symmetry": "Ag", "relative_intensity": null, "raman_active": true, "kinetic_energy": "O 48%, Mn 31%, Bi 17%"}, {"frequency_cm-1": 186, "symmetry": "Bu (⊥ b)", "relative_intensity": 6, "raman_active": false, "kinetic_energy": "O 70%, Mn 22%", "motion": "turns PO₄ groups"}, {"frequency_cm-1": 189, "symmetry": "Bg", "relative_intensity": null, "raman_active": true, "kinetic_energy": "Mn 40%, O 27%, Bi 24%"}, {"frequency_cm-1": 190, "symmetry": "Bg", "relative_intensity": null, "raman_active": true, "kinetic_energy": "Mn 54%, O 38%", "motion": "stretches Mn–O"}, {"frequency_cm-1": 190, "symmetry": "Ag", "relative_intensity": null, "raman_active": true, "kinetic_energy": "O 45%, Mn 43%"}, {"frequency_cm-1": 196, "symmetry": "Au (∥ b)", "relative_intensity": 0, "raman_active": false, "kinetic_energy": "O 61%, Mn 30%"}, {"frequency_cm-1": 198, "symmetry": "Bu (⊥ b)", "relative_intensity": 20, "raman_active": false, "kinetic_energy": "O 43%, Mn 41%"}, {"frequency_cm-1": 203, "symmetry": "Bg", "relative_intensity": null, "raman_active": true, "kinetic_energy": "O 74%"}, {"frequency_cm-1": 208, "symmetry": "Au (∥ b)", "relative_intensity": 13, "raman_active": false, "kinetic_energy": "O 58%, Mn 38%"}, {"frequency_cm-1": 209, "symmetry": "Bu (⊥ b)", "relative_intensity": 4, "raman_active": false, "kinetic_energy": "O 71%, Mn 25%", "motion": "turns PO₄ groups"}, {"frequency_cm-1": 217, "symmetry": "Bg", "relative_intensity": null, "raman_active": true, "kinetic_energy": "O 71%, Mn 15%"}, {"frequency_cm-1": 217, "symmetry": "Ag", "relative_intensity": null, "raman_active": true, "kinetic_energy": "Mn 50%, O 30%"}, {"frequency_cm-1": 222, "symmetry": "Au (∥ b)", "relative_intensity": 26, "raman_active": false, "kinetic_energy": "Mn 63%, O 27%"}, {"frequency_cm-1": 243, "symmetry": "Bu (⊥ b)", "relative_intensity": 0, "raman_active": false, "kinetic_energy": "O 85%", "motion": "turns PO₄ groups"}, {"frequency_cm-1": 246, "symmetry": "Bg", "relative_intensity": null, "raman_active": true, "kinetic_energy": "O 52%, Mn 32%"}, {"frequency_cm-1": 254, "symmetry": "Ag", "relative_intensity": null, "raman_active": true, "kinetic_energy": "O 89%", "motion": "turns PO₄ groups"}, {"frequency_cm-1": 265, "symmetry": "Bu (⊥ b)", "relative_intensity": 29, "raman_active": false, "kinetic_energy": "Mn 46%, O 45%", "motion": "stretches Mn–O"}, {"frequency_cm-1": 268, "symmetry": "Au (∥ b)", "relative_intensity": 0, "raman_active": false, "kinetic_energy": "O 60%, Mn 24%"}, {"frequency_cm-1": 273, "symmetry": "Ag", "relative_intensity": null, "raman_active": true, "kinetic_energy": "Mn 46%, O 45%", "motion": "stretches Mn–O"}, {"frequency_cm-1": 274, "symmetry": "Bg", "relative_intensity": null, "raman_active": true, "kinetic_energy": "O 45%, Mn 33%, P 18%"}, {"frequency_cm-1": 305, "symmetry": "Bg", "relative_intensity": null, "raman_active": true, "kinetic_energy": "O 94%", "motion": "stretches Mn–O"}, {"frequency_cm-1": 309, "symmetry": "Ag", "relative_intensity": null, "raman_active": true, "kinetic_energy": "O 93%", "motion": "stretches Mn–O"}, {"frequency_cm-1": 324, "symmetry": "Au (∥ b)", "relative_intensity": 9, "raman_active": false, "kinetic_energy": "O 93%", "motion": "stretches Mn–O"}, {"frequency_cm-1": 336, "symmetry": "Bu (⊥ b)", "relative_intensity": 31, "raman_active": false, "kinetic_energy": "O 90%", "motion": "stretches Mn–O"}, {"frequency_cm-1": 380, "symmetry": "Bu (⊥ b)", "relative_intensity": 18, "raman_active": false, "kinetic_energy": "O 94%", "motion": "bends PO₄ groups"}, {"frequency_cm-1": 391, "symmetry": "Ag", "relative_intensity": null, "raman_active": true, "kinetic_energy": "O 97%", "motion": "bends PO₄ groups"}, {"frequency_cm-1": 392, "symmetry": "Au (∥ b)", "relative_intensity": 0, "raman_active": false, "kinetic_energy": "O 95%", "motion": "bends PO₄ groups"}, {"frequency_cm-1": 405, "symmetry": "Bg", "relative_intensity": null, "raman_active": true, "kinetic_energy": "O 97%", "motion": "bends PO₄ groups"}, {"frequency_cm-1": 417, "symmetry": "Bu (⊥ b)", "relative_intensity": 11, "raman_active": false, "kinetic_energy": "O 97%", "motion": "stretches Bi–O and Mn–O"}, {"frequency_cm-1": 419, "symmetry": "Ag", "relative_intensity": null, "raman_active": true, "kinetic_energy": "O 99%", "motion": "bends PO₄ groups"}, {"frequency_cm-1": 422, "symmetry": "Au (∥ b)", "relative_intensity": 8, "raman_active": false, "kinetic_energy": "O 96%", "motion": "stretches Bi–O and Mn–O"}, {"frequency_cm-1": 431, "symmetry": "Bg", "relative_intensity": null, "raman_active": true, "kinetic_energy": "O 95%", "motion": "bends PO₄ groups"}, {"frequency_cm-1": 436, "symmetry": "Au (∥ b)", "relative_intensity": 0, "raman_active": false, "kinetic_energy": "O 98%", "motion": "bends PO₄ groups"}, {"frequency_cm-1": 440, "symmetry": "Bu (⊥ b)", "relative_intensity": 26, "raman_active": false, "kinetic_energy": "O 97%", "motion": "bends PO₄ groups"}, {"frequency_cm-1": 454, "symmetry": "Bg", "relative_intensity": null, "raman_active": true, "kinetic_energy": "O 99%", "motion": "stretches Bi–O"}, {"frequency_cm-1": 458, "symmetry": "Ag", "relative_intensity": null, "raman_active": true, "kinetic_energy": "O 98%", "motion": "stretches Bi–O"}, {"frequency_cm-1": 513, "symmetry": "Au (∥ b)", "relative_intensity": 14, "raman_active": false, "kinetic_energy": "O 84%", "motion": "stretches Bi–O"}, {"frequency_cm-1": 514, "symmetry": "Bu (⊥ b)", "relative_intensity": 32, "raman_active": false, "kinetic_energy": "O 82%", "motion": "stretches Bi–O"}, {"frequency_cm-1": 531, "symmetry": "Ag", "relative_intensity": null, "raman_active": true, "kinetic_energy": "O 74%, P 26%", "motion": "bends PO₄ groups"}, {"frequency_cm-1": 534, "symmetry": "Bu (⊥ b)", "relative_intensity": 9, "raman_active": false, "kinetic_energy": "O 71%, P 28%", "motion": "bends PO₄ groups"}, {"frequency_cm-1": 540, "symmetry": "Bg", "relative_intensity": null, "raman_active": true, "kinetic_energy": "O 78%, P 21%", "motion": "bends PO₄ groups"}, {"frequency_cm-1": 545, "symmetry": "Au (∥ b)", "relative_intensity": 19, "raman_active": false, "kinetic_energy": "O 75%, P 24%", "motion": "bends PO₄ groups"}, {"frequency_cm-1": 556, "symmetry": "Bg", "relative_intensity": null, "raman_active": true, "kinetic_energy": "O 88%", "motion": "stretches Bi–O and Mn–O"}, {"frequency_cm-1": 559, "symmetry": "Ag", "relative_intensity": null, "raman_active": true, "kinetic_energy": "O 84%", "motion": "bends PO₄ groups"}, {"frequency_cm-1": 562, "symmetry": "Bu (⊥ b)", "relative_intensity": 17, "raman_active": false, "kinetic_energy": "O 74%, P 24%", "motion": "bends PO₄ groups"}, {"frequency_cm-1": 562, "symmetry": "Au (∥ b)", "relative_intensity": 2, "raman_active": false, "kinetic_energy": "O 81%, P 16%", "motion": "bends PO₄ groups"}, {"frequency_cm-1": 567, "symmetry": "Ag", "relative_intensity": null, "raman_active": true, "kinetic_energy": "O 82%, P 16%", "motion": "bends PO₄ groups"}, {"frequency_cm-1": 577, "symmetry": "Au (∥ b)", "relative_intensity": 8, "raman_active": false, "kinetic_energy": "O 70%, P 28%", "motion": "bends PO₄ groups"}, {"frequency_cm-1": 584, "symmetry": "Bg", "relative_intensity": null, "raman_active": true, "kinetic_energy": "O 82%, P 17%", "motion": "bends PO₄ groups"}, {"frequency_cm-1": 590, "symmetry": "Ag", "relative_intensity": null, "raman_active": true, "kinetic_energy": "O 77%, P 22%", "motion": "bends PO₄ groups"}, {"frequency_cm-1": 592, "symmetry": "Bu (⊥ b)", "relative_intensity": 6, "raman_active": false, "kinetic_energy": "O 82%", "motion": "bends PO₄ groups"}, {"frequency_cm-1": 594, "symmetry": "Bg", "relative_intensity": null, "raman_active": true, "kinetic_energy": "O 80%, P 19%", "motion": "bends PO₄ groups"}, {"frequency_cm-1": 945, "symmetry": "Au (∥ b)", "relative_intensity": 9, "raman_active": false, "kinetic_energy": "O 97%", "motion": "stretches P–O symmetrically"}, {"frequency_cm-1": 948, "symmetry": "Ag", "relative_intensity": null, "raman_active": true, "kinetic_energy": "O 91%", "motion": "stretches P–O"}, {"frequency_cm-1": 949, "symmetry": "Bg", "relative_intensity": null, "raman_active": true, "kinetic_energy": "O 97%", "motion": "stretches P–O symmetrically"}, {"frequency_cm-1": 953, "symmetry": "Bu (⊥ b)", "relative_intensity": 2, "raman_active": false, "kinetic_energy": "O 99%", "motion": "stretches P–O symmetrically"}, {"frequency_cm-1": 982, "symmetry": "Ag", "relative_intensity": null, "raman_active": true, "kinetic_energy": "O 66%, P 34%", "motion": "stretches P–O antisymmetrically"}, {"frequency_cm-1": 988, "symmetry": "Au (∥ b)", "relative_intensity": 42, "raman_active": false, "kinetic_energy": "O 61%, P 39%", "motion": "stretches P–O antisymmetrically"}, {"frequency_cm-1": 990, "symmetry": "Bg", "relative_intensity": null, "raman_active": true, "kinetic_energy": "O 60%, P 40%", "motion": "stretches P–O antisymmetrically"}, {"frequency_cm-1": 996, "symmetry": "Bu (⊥ b)", "relative_intensity": 63, "raman_active": false, "kinetic_energy": "O 59%, P 41%", "motion": "stretches P–O antisymmetrically"}, {"frequency_cm-1": 999, "symmetry": "Ag", "relative_intensity": null, "raman_active": true, "kinetic_energy": "O 58%, P 42%", "motion": "stretches P–O antisymmetrically"}, {"frequency_cm-1": 1009, "symmetry": "Bu (⊥ b)", "relative_intensity": 100, "raman_active": false, "kinetic_energy": "O 59%, P 41%", "motion": "stretches P–O antisymmetrically"}, {"frequency_cm-1": 1011, "symmetry": "Bg", "relative_intensity": null, "raman_active": true, "kinetic_energy": "O 59%, P 41%", "motion": "stretches P–O antisymmetrically"}, {"frequency_cm-1": 1018, "symmetry": "Au (∥ b)", "relative_intensity": 91, "raman_active": false, "kinetic_energy": "O 60%, P 40%", "motion": "stretches P–O antisymmetrically"}, {"frequency_cm-1": 1020, "symmetry": "Ag", "relative_intensity": null, "raman_active": true, "kinetic_energy": "O 57%, P 43%", "motion": "stretches P–O antisymmetrically"}, {"frequency_cm-1": 1039, "symmetry": "Bu (⊥ b)", "relative_intensity": 60, "raman_active": false, "kinetic_energy": "O 58%, P 42%", "motion": "stretches P–O antisymmetrically"}, {"frequency_cm-1": 1049, "symmetry": "Au (∥ b)", "relative_intensity": 22, "raman_active": false, "kinetic_energy": "O 58%, P 42%", "motion": "stretches P–O antisymmetrically"}, {"frequency_cm-1": 1101, "symmetry": "Bg", "relative_intensity": null, "raman_active": true, "kinetic_energy": "O 57%, P 43%", "motion": "stretches P–O antisymmetrically"}]}, "ground_state": {"method": "r²SCAN+U", "program": "dft", "energy_above_hull_meV_per_atom": 0, "magnetic_order": "antiferromagnetic"}, "notes_on_the_results": {"notes": ["The field's k-mesh was a little too coarse. So HSE06's response is corrected by half of the change that PBEsol+U shows from that mesh to a converged one, since HSE06's electronic permittivity changed by about that share in our tests. Uncorrected, the mean electronic permittivity is 3.53. In our tests HSE06's electronic permittivity was 5% below the measured one in MnO, and 7 to 25% below PBEsol+U's in four oxides.", "The second strongest line, at 1018 cm⁻¹, is 91% as strong as the strongest, so a small error could make them change places.", "The Born charges, as means over directions and each element's atoms, are 3.97 for Bi, 2.53 for Mn, 3.76 for P and −2.05 for O. A line's dipole needn't follow from the mean Born charges, since their principal values run from 3.08 to 4.75 for Bi, from 2.13 to 3.08 for Mn, from 2.56 to 4.43 for P and from −3.61 to −1.05 for O.", "The remaining notes are on the crystal's structure and ground state.", "The ground state's band edges weren't searched for again with spin–orbit coupling, so its gap with that may be too wide."]}, "run_times": {"this_property": ["r²SCAN+U finite-difference Γ-point phonons with their ground state (64 atoms, 12 k-points, spin-polarised): 2.3 h on 16 vCPUs (AMD EPYC).", "r²SCAN+U single point with Berry-phase polarisation, 49 runs (64 atoms, 18 k-points, spin-polarised): 3.9 to 17 min each on 16 vCPUs, summing to 7.4 h.", "HSE06 single point (64 atoms, 4 k-points, spin-polarised): 74 s on 16 vCPUs (AMD EPYC).", "HSE06 DFPT permittivity and Born charges with their ground state (64 atoms, 4 k-points, spin-polarised): 66 min on 32 vCPUs (AMD EPYC).", "PBEsol+U single point, 2 runs (64 atoms, spin-polarised): 18 s (12 k-points) and 46 s (48 k-points) on 16 vCPUs (AMD EPYC).", "PBEsol+U single point with band energies, 2 runs (64 atoms, 48 k-points, spin-polarised): 56 s (bands at 15 k-points) and 2.0 min (bands at 59 k-points) on 16 vCPUs (AMD EPYC).", "PBEsol+U DFPT permittivity and Born charges with their ground state (64 atoms, 4 k-points, spin-polarised): 10 min on 16 vCPUs (AMD EPYC).", "PBEsol+U DFPT permittivity and Born charges with their ground state (64 atoms, 12 k-points, 48-point k-mesh for the field's response in a reduced basis, spin-polarised): 18 min on 32 vCPUs (AMD EPYC).", "Together these used 203 vCPU-hours."]}}